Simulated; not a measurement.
{"formula": "BaPdZnIn", "space_group": "R3m", "property": "optical response and colour of a metal", "method": {"name": "r²SCAN", "program": "dft", "known_error": "In our tests on 21 metals, its reflectance near 633 nm missed the measured one by 4 percentage points in the median, but by 19 to 28 in copper, TiN and AuAl₂, and in an earlier test by 38 in VN."}, "notes": ["The spectrum is that of independent particles, without local fields or spin–orbit coupling. The free electrons' damping isn't calculated, but taken as 0.1 eV. The transitions between bands are smeared by 0.1 eV, and their lifetimes, which would smooth peaks and dips, are left out.", "A reflectance is a flat surface's at normal incidence, and the colour is that of its mirror reflection in daylight. They and ε are means over polarisations. The film is free-standing and has that mean ε, and the sunlight is AM1.5G. The sphere is far smaller than the wavelength, and a value for a range is a mean over photon energy. The dip is the lowest clear local minimum from 390 to 750 nm, and its place is only rough.", "The lowest plasmon is taken as the first energy at which ε₁ rises through zero with an ε₂ under 2, or under 5 if that zero is sharp. The strongest peak of energy loss can lie far higher."], "values": {"unscreened_plasma_energy_of_free_electrons_eV": 4.28, "least_unscreened_plasma_energy_over_polarisations_eV": 2.17, "polarisation_of_plasmon_and_onset": "across c", "lowest_plasmon_eV": 2.85, "interband_onset_eV": null, "width_of_clear_window_above_plasmon_eV": 0.0, "reflectance_percent": {"450 nm": 32, "550 nm": 67, "633 nm": 66, "650 nm": 65}, "permittivity_at_633_nm": {"ε1": -9.0, "ε2": 10}, "dip_in_reflectance": {"wavelength_nm": 420, "reflectance_percent": 21}, "interband_ε2": {"0.5 eV": 61, "0.75 eV": 39, "1 eV": 23, "1.25 eV": 21, "1.5 eV": 18, "2 eV": 9.2, "3 eV": 4.2, "5 eV": 4.8}, "plasmonic_quality_−ε1/ε2_at_633_nm": 0.88, "colour_CIELAB": {"L*": 84, "a*": -9, "b*": 31, "C*": 32}, "sunlight_absorbed_by_an_opaque_piece_percent": 39, "daylight_through_a_10_nm_film_percent": 51, "width_of_hyperbolic_range_eV": 0.0, "absorption_of_a_small_sphere_in_water_um2_per_um3": {"400 to 700 nm": 34, "700 to 1350 nm": 5.4}, "mean_interband_ε2_from_800_to_2500_nm": 31}, "structure": {"cell": {"a": 4.528, "c": 18.17}, "sites": [["Ba", "3a", 0, 0, 0], ["Pd", "3a", 0, 0, 0.1998], ["Zn", "3a", 0, 0, 0.53], ["In", "3a", 0, 0, 0.8068]], "relaxed_in": "r²SCAN", "starting_structure": "a calculated one from the Alexandria database"}, "ground_state": {"method": "r²SCAN", "program": "dft", "energy_above_hull_meV_per_atom": 77, "magnetic_order": "none"}, "notes_on_the_results": {"notes": ["The free electrons' plasma energy is 4.28 eV (5.0 across c and 2.2 along c). The plasmon is given for light polarised across c, where the crystal conducts best. With the transitions between bands, the lowest plasmon lies at 2.85 eV, where that polarisation's ε₁ rises through zero and ε₂, with the free electrons' part, is 2.9. With such a loss a zero counts only if its width is under a fifth of its energy, and this one's width is 0.44 eV. By axis, the lowest plasmons are: 2.85 eV across c and none under 8 eV (a zero at 0.32 eV is too damped) along c.", "Up to 8 eV, the mean ε₂ of the transitions between bands has local peaks of 62 at 0.5 eV, 11 at 3.5 eV and 4.0 at 6.2 eV. For light polarised across c, the ε₂ of the transitions between bands is already over 1 at 0.3 eV, the lowest energy that is looked at, so no onset is given. It is over 1 at the plasmon, so no clear window, in which it would stay under 1, opens there.", "At 633 nm, by axis, ε is −13 + 9.0i across c and 0.04 + 13i along c. Depending on the polarisation, it reflects 76% across c and 46% along c, a contrast of 30 points.", "Between 0.5 and 5 eV, a small sphere of it in water absorbs with its most prominent peak at 2.57 eV, where its cross-section for each volume is 76 μm² per μm³ and ε is −3.4 + 2.8i for the polarisation that absorbs most. By 5 eV that cross-section has risen further, to 93. The sphere's plasmon needs ε₁ near −3.5 and a small ε₂.", "From 4.15 eV to 5.45 eV, ε₁ is negative for one polarisation and positive for another, and that is the widest of several such stretches. But to count as hyperbolic it has to be larger in size than ε₂ in both, and no such range is 0.05 eV wide. Within that stretch it comes nearest at 4.76 eV, where ε is −2.3 + 4.2i across c and 2.5 + 4.6i along c."]}, "run_times": {"this_property": ["r²SCAN single point with independent-particle optics (4 atoms, 675 k-points, 68 bands, k·p interpolation between the k-points): 69 s on 4 vCPUs (AMD EPYC)."]}}